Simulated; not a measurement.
{"formula": "SrAl2O(BO3)2", "space_group": "R-3c", "property": "refractive index and optical absorption", "method": {"name": "r²SCAN by independent particles, moved to HSE06's gap, without excitons, local fields, phonons or spin–orbit coupling", "program": "dft", "known_error": "In our tests on 54 crystals with direct gaps over 1.2 eV, it missed the refractive index measured below the gap by 3% on average, while Abbe numbers were about a quarter too high, and absorption near the edge was often only half the measured."}, "notes": ["The onsets share the error of HSE06's gap. In our tests on 19 crystals other than halides to which it gave over 6 eV, HSE06 missed the measured gap, mostly an edge of absorption, by 0.65 eV on average, and was usually too narrow.", "The remaining notes are on the crystal's structure and ground state.", "The gap in r²SCAN is typically 20 to 30% too narrow, by our tests."], "structure": {"cell": {"a": 4.914, "c": 47.989}, "sites": [["Sr", "6b", 0, 0, 0], ["Al", "12c", 0, 0, 0.215], ["B", "12c", 0, 0, 0.1327], ["O", "6a", 0, 0, 0.25], ["O", "36f", 0.0293, 0.4229, 0.0327]], "relaxed_in": "r²SCAN", "starting_structure": "a measured one from the Crystallography Open Database"}, "values": {"refractive_index_at_long_wavelengths": 1.52, "electronic_permittivity": 2.32, "refractive_index_at_589_nm": 1.53, "refractive_index_at_589_nm_by_polarisation": {"across c": 1.55, "along c": 1.51}, "birefringence_at_long_wavelengths": 0.042, "birefringence_at_589_nm": 0.044, "abbe_number": 72, "onset_of_direct_absorption_at_1_per_μm_eV": 6.78, "onset_above_band_gap_eV": 0.35, "onset_of_direct_absorption_at_10_per_μm_eV": 8.32, "direct_absorption_at_589_nm_per_μm": 0, "efficiency_of_an_ideal_solar_cell_0.5_μm_thick_by_direct_absorption_percent": 0.0}, "ground_state": {"method": "r²SCAN", "program": "dft", "energy_above_hull_meV_per_atom": 21, "magnetic_order": "none"}, "notes_on_the_results": {"notes": ["Every transition is moved up by 1.11 eV, which makes the least direct gap 6.42 eV, as in HSE06. That is also its band gap.", "The transition across r²SCAN's least direct gap, at Γ, is weak: its Kane energy 2|p|²/m is 0.45 eV, as a mean over polarisations (0.67 across c and 0.00 along c). That is summed over the 2 transitions within about 0.03 eV of the lowest. The first transition at that point whose mean Kane energy is 1 eV or more lies 1.07 eV higher.", "Direct absorption that is under 1 per μm, but can still matter in a thick piece, begins at the least direct gap of 6.42 eV.", "Some polarisation reaches 1 per μm at 6.61 eV, and at 8.07 eV all of them do, a spread of 1.46 eV. By axis, it is first reached at 6.61 eV across c and 8.07 eV along c.", "Up to 13 eV, the mean ε₂, smoothed, has peaks of 0.76 at 8.5 eV, 2.8 at 10.4 eV and 2.9 at 11.0 eV."]}, "run_times": {"this_property": ["HSE06 single point (24 atoms, 16 k-points): 21 s on 16 vCPUs (AMD EPYC).", "r²SCAN single point with independent-particle optics, 2 runs (24 atoms, 64 k-points): 15 s (1 k-point for the optics, 56 empty bands) and 3.9 min (82 empty bands) on 4 vCPUs (AMD EPYC).", "Together these used 22 vCPU-minutes."]}}